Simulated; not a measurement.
{"formula": "Rb2Y2US6", "space_group": "C2/m", "property": "orbital make-up of the electronic states", "method": {"name": "r²SCAN+rVV10, with Löwdin's projections of the states", "program": "our DFT code", "known_error": "In our tests on 61 crystals, our DFT code and VASP agreed within 0.05 eV on a centre and 1 point on a share nine times in ten, but another choice of orbitals often changes a share by 10 to 60% of itself, and typically moves a centre by 0.1 eV, or by 0.3 for an early metal's d and 0.7 for a metal's p."}, "notes": ["Our DFT code projects the states on free atoms' orbitals, made orthogonal by Löwdin's method, and our own script averages over energy, so counts and shares are approximate.", "A shell's centre is the mean energy of the middle 80% of its filled states, over all its element's atoms, and its marks are the means around their 10% and 90% points. Its count includes its share of the bonds, so a formally empty shell has one too.", "Energies are from the valence-band top, and states are counted down to −12 eV, or −17 for Rb 4p, Y 4d, U 6d and S 3p. A shell may have gaps between its marks, so its centre is a mean and needn't be a level. Weight in a distant band can pull a mark far out, and the centre too.", "In reality the 5f states of U are much changed by spin–orbit coupling and by correlation, which are left out, so their figures are only a rough guide.", "The shares of the highest filled and the lowest empty state are means over any states that are degenerate with them. Those within 0.3 eV can differ, since a flatter band nearby can outweigh that state.", "The rest of the states lies in shells that aren't named, such as most elements' outer s, or in no orbital, as between the atoms. Most metals' empty p shells aren't projected on, so their neighbours' counts and shares take in part of that weight.", "The d shells of Y and U are wide enough to take in part of the neighbours' states, so their weight in the filled states can be too high.", "These states are calculated without spin–orbit coupling, which would split Rb 4p.", "The remaining notes are on the crystal's structure and ground state.", "A partly filled 5f shell has several states in r²SCAN, and a calculation can end in one that is up to 0.1 eV per atom above the lowest, with another gap and another ranking of the magnetic orders.", "The ground state's moments on uranium are the spins alone, without the orbital moments that spin–orbit coupling brings. The real moments on uranium, and their order, may be quite different, or they may vanish.", "r²SCAN puts the filled 5f levels of uranium too high and the empty ones too low, so the real gap may be much wider than r²SCAN's.", "With spin–orbit coupling a gap in r²SCAN+rVV10 is usually too narrow, so it needn't be nearer the real one than the gap without.", "r²SCAN+rVV10 can choose the wrong magnetic order, or give one to a crystal that really has none."], "caution": "The crystal's structure or ground state is in some doubt; see the notes after the results.", "structure": {"cell": {"a": 6.949, "b": 12.067, "c": 8.085, "beta": 106.91}, "sites": [["Rb", "4g", 0, 0.1683, 0], ["Y", "4h", 0, 0.3335, 0.5], ["U", "2c", 0, 0, 0.5], ["S", "4i", 0.265, 0, 0.3114], ["S", "8j", 0.228, 0.166, 0.689]], "relaxed_in": "r²SCAN+rVV10", "starting_structure": "a calculated one from the Alexandria database"}, "values": {"filled_shells": {"Rb 4p": {"electrons_per_atom": 6.0, "centre_eV": -11.2, "lower_mark_eV": -11.7, "upper_mark_eV": -11.0}, "Y 4d": {"electrons_per_atom": 1.7, "centre_eV": null, "lower_mark_eV": null, "upper_mark_eV": -2.2}, "U 6d": {"electrons_per_atom": 2.3, "centre_eV": null, "lower_mark_eV": null, "upper_mark_eV": -2.6}, "U 5f": {"electrons_per_atom": 2.9, "centre_eV": -0.7, "lower_mark_eV": -2.4, "upper_mark_eV": 0.0}, "S 3p": {"electrons_per_atom": 4.8, "centre_eV": -2.66, "lower_mark_eV": -3.7, "upper_mark_eV": -1.7}}, "shares_within_0.3_eV_of_the_valence_band_top_percent": {"U 5f": 88, "S 3p": 8, "Y 4d": 2, "the rest": 1}, "shares_within_0.3_eV_of_the_conduction_band_bottom_percent": {"U 5f": 78, "S 3p": 11, "Y 4d": 7, "the rest": 3}, "shares_of_the_highest_filled_state_percent": {"U 5f": 88, "S 3p": 9, "Y 4d": 2, "the rest": 1}, "shares_of_the_lowest_empty_state_percent": {"U 5f": 79, "Y 4d": 11, "S 3p": 7, "the rest": 3}}, "ground_state": {"method": "r²SCAN+rVV10", "program": "our DFT code", "energy_above_hull_meV_per_atom": 7, "magnetic_order": "antiferromagnetic"}, "notes_on_the_results": {"notes": ["Part of Y 4d lies far down, among the s bands, which pull its lower mark down to −12.3 eV, and can pull its centre too, which comes out at −3.92 eV, so neither is given as a value.", "Part of U 6d lies far down, among the s bands, which pull its lower mark down to −12.6 eV, and can pull its centre too, which comes out at −4.80 eV, so neither is given as a value.", "The highest energy at which Rb 4p holds most of the states is −10.89 eV, and the next band begins 6.50 eV above that.", "The remaining notes are on the crystal's structure and ground state.", "In its magnetic order, a distortion strains the crystal by up to 0.3%, which is averaged out in the structure that is given."]}, "run_times": {"this_property": ["Our DFT code, r²SCAN+rVV10 single point with density of states (22 atoms, 60 k-points, 280-point k-mesh for the density of states, spin-polarised): 20 min on 16 vCPUs (Intel Xeon)."]}}